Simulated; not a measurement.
{"formula": "Sr2Pd3In2", "space_group": "C2/m", "property": "orbital make-up of the electronic states", "method": {"name": "r²SCAN, with Löwdin's projections of the states", "program": "our DFT code", "known_error": "In our tests on 61 crystals, our DFT code and VASP agreed within 0.05 eV on a centre and 1 point on a share nine times in ten, but another choice of orbitals often changes a share by 10 to 60% of itself, and typically moves a centre by 0.1 eV, or by 0.3 for an early metal's d and 0.7 for a metal's p."}, "notes": ["Our DFT code projects the states on free atoms' orbitals, made orthogonal by Löwdin's method, and our own script averages over energy, so counts and shares are approximate.", "A shell's centre is the mean energy of the middle 80% of its filled states, over all its element's atoms, and its marks are the means around their 10% and 90% points. Its count includes its share of the bonds, so a formally empty shell has one too.", "Energies are from the Fermi level, and states are counted down to −12 eV, or −17 for In 5s and In 5p. A shell may have gaps between its marks, so its centre is a mean and needn't be a level. Weight in a distant band can pull a mark far out, and the centre too.", "Densities of states are of both spins, and are converged to about 5%, except beside narrow peaks and in dips. Those at the Fermi level are averaged over about 0.1 eV, so beside a steep edge they take in its tail.", "The rest of the states lies in shells that aren't named, such as most elements' outer s, or in no orbital, as between the atoms. Most metals' empty p shells aren't projected on, so their neighbours' counts and shares take in part of that weight.", "The empty d shell of Sr is projected on for the shares, and not for the counts.", "The d shell of Sr is wide enough to take in part of the neighbours' states, so its weight at the Fermi level can be too high.", "These states are calculated without spin–orbit coupling, which would split In 5p."], "values": {"filled_shells": {"Pd 4d": {"electrons_per_atom": 9.5, "centre_eV": -2.82, "lower_mark_eV": -3.7, "upper_mark_eV": -1.8}, "In 5s": {"electrons_per_atom": 1.4, "centre_eV": -5.35, "lower_mark_eV": -7.1, "upper_mark_eV": -1.1}, "In 5p": {"electrons_per_atom": 2.2, "centre_eV": -2.3, "lower_mark_eV": -4.5, "upper_mark_eV": -0.3}}, "states_at_the_fermi_level_per_eV_per_atom": 0.54, "mean_states_per_eV_per_atom_in_ranges_from_the_fermi_level": {"−1.5 to 0 eV": 0.44, "−0.3 to 0 eV": 0.48, "0 to 0.3 eV": 0.56, "0 to 1.5 eV": 0.5}, "shares_at_the_fermi_level_percent": {"In 5p": 41, "Sr 4d": 26, "Pd 4d": 18, "In 5s": 4, "the rest": 12}, "states_at_the_fermi_level_per_eV_per_atom_of_its_element": {"Sr 4d": 0.49, "Pd 4d": 0.22, "In 5s": 0.076, "In 5p": 0.76}}, "structure": {"cell": {"a": 12.265, "b": 4.113, "c": 7.407, "beta": 116.55}, "sites": [["Sr", "4i", 0.3796, 0, 0.2248], ["Pd", "2a", 0, 0, 0], ["Pd", "4i", 0.0966, 0, 0.435], ["In", "4i", 0.3361, 0, 0.7333]], "relaxed_in": "r²SCAN", "starting_structure": "a calculated one from the Alexandria database"}, "ground_state": {"method": "r²SCAN", "program": "our DFT code", "energy_above_hull_meV_per_atom": 109, "magnetic_order": "none"}, "notes_on_the_results": {"notes": ["Within 1.5 eV of the Fermi level the density of states, per eV and atom and averaged over about 0.1 eV, is highest (0.62) at +0.50 eV. Within 1.5 eV of the Fermi level it is lowest (0.36) at +0.95 eV."]}, "run_times": {"this_property": ["Our DFT code, r²SCAN single point with density of states, 2 runs (7 atoms, 486 k-points, 2,890-point k-mesh for the density of states): 34 to 64 s each on 16 vCPUs.", "Of these, the runs added for the analysis of the shells (methods run: r²SCAN) used 17 vCPU-minutes.", "Of these, the runs added for the analysis of the Fermi level (methods run: r²SCAN) used 9.1 vCPU-minutes.", "A calculation may also rest on runs that weren't added for it."]}}